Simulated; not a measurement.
{"formula": "Li3LaSb2", "space_group": "P-3m1", "property": "electric field gradients and quadrupole couplings", "method": {"name": "r²SCAN", "program": "dft", "known_error": "In our tests on 74 crystals, 83 quadrupole couplings of various elements lay typically 10% from the measured ones, and within 25% four times in five, though small ones can be far off."}, "notes": ["The gradients are for atoms at rest. Vzz is the tensor's principal value of largest size. A coupling is the size of eQVzz/h, for the isotope's tabulated quadrupole moment Q (Stone, IAEA, INDC(NDS)-0833, 2021). A site's number counts its element's sites in the structure's order.", "Spin–orbit coupling is left out, which can move the gradients at and beside Sb. In our tests it moved some heavy elements' by next to nothing, and Bi's in Bi₂Se₃ by over half.", "The remaining notes are on the crystal's structure and ground state.", "With spin–orbit coupling a gap in r²SCAN is usually too narrow, so it needn't be nearer the real one than the gap without."], "caution": "The crystal's structure or ground state is in some doubt; see the notes after the results.", "values": {"sites": {"Li1": {"Vzz_1e21_V_per_m2": -0.018, "asymmetry": 0.0, "isotope": "7Li", "quadrupole_coupling_size_MHz": 0.017, "highest_NQR_line_MHz": 0.009}, "Li2": {"Vzz_1e21_V_per_m2": 0.016, "asymmetry": 0.0, "isotope": "7Li", "quadrupole_coupling_size_MHz": 0.015, "highest_NQR_line_MHz": 0.008}, "La": {"Vzz_1e21_V_per_m2": -1.42, "asymmetry": 0.0, "isotope": "139La", "quadrupole_coupling_size_MHz": 7.09, "highest_NQR_line_MHz": 1.52}, "Sb": {"Vzz_1e21_V_per_m2": 1.3, "asymmetry": 0.0, "Vzz_axis": "along c (towards a neighbouring Li)", "isotope": "121Sb", "quadrupole_coupling_size_MHz": 17.1, "highest_NQR_line_MHz": 5.12}}}, "structure": {"cell": {"a": 4.639, "c": 7.482}, "sites": [["Li", "1a", 0, 0, 0], ["Li", "2d", "1/3", "2/3", 0.1412], ["La", "1b", 0, 0, 0.5], ["Sb", "2d", "1/3", "2/3", 0.7586]], "relaxed_in": "r²SCAN", "starting_structure": "a calculated one from the Materials Project"}, "ground_state": {"method": "r²SCAN", "program": "dft", "energy_above_hull_meV_per_atom": 0, "magnetic_order": "none"}, "notes_on_the_results": {"notes": ["By Löwdin's projections, Sb's p orbital along the axis of Vzz holds 1.46 electrons, and the two across it 1.47 each on average. These counts move charge from anions to cations, so they compare only between sites with like neighbours, and to about 0.03 electron. In our tests an imbalance of under 0.2 electron followed the gradient poorly.", "The remaining notes are on the crystal's structure and ground state.", "In r²SCAN, a gap as narrow as this crystal's is often half the real one, or less."]}, "run_times": {"this_property": ["r²SCAN single point with electric field gradients (6 atoms, 320 k-points): 10 s on 4 vCPUs (Intel Xeon).", "r²SCAN single point (6 atoms, 320 k-points): 15 s on 4 vCPUs (Intel Xeon).", "Together these used 1.7 vCPU-minutes."]}}